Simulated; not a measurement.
{"series": "added X (1.6 per nm², or 1/12 for each (1×1) cell of the unreconstructed face), on bare Co(0001)", "what_changes": "the halogen X", "about": "These values are gathered from the members' own records, and the series may have further members that aren't given here. A pair of members is compared in the methods that have both. The methods disagree on it if two put it in opposite orders, each by more than any stated margin, and it's otherwise too close to tell if one is within that margin. Signs are counted likewise. A percentage is null where the mean size is within the margin. Agreement between methods doesn't show that they're right.", "quantities": [{"quantity": "the mean energy of 1/2 X₂(g) → X(surface), in eV", "methods_and_checks": ["r²SCAN+rVV10, on the lowest structures that a search on learned potentials and DFT's relaxations found. A mean or a change counts from the starting surface. The cell keeps the untreated lattice, so a modified layer can be strained. Energies have no zero-point, thermal or spin–orbit terms, and none is a barrier. Against measurements, r²SCAN+rVV10 overbound atoms on metals by a mean 12% of their bonds (28% for halogens), where RPBE erred by 5%, and its shifts of levels were off by 38%. Both missed our marks."], "members": [{"member": "F", "note": "The added atoms lie on the surface, and break none of its back bonds. Its own record lists a doubt.", "r²SCAN+rVV10": -3.71, "RPBE": -2.86, "rev-vdW-DF2": -3.21}, {"member": "Cl", "note": "The added atoms lie on the surface, and break none of its back bonds.", "r²SCAN+rVV10": -2.69, "RPBE": -1.9, "rev-vdW-DF2": -2.36}], "agreement": {"margin": 0.03, "RPBE against r²SCAN+rVV10": {"on_each_member's_sign": {"agree": 2, "disagree": 0}, "on_each_pair's_order": {"agree": 1, "disagree": 0}, "mean_difference": 0.82, "mean_absolute_difference_as_percent_of_the_mean_size": 25.6, "mean_absolute_difference_in_changes_between_members_as_percent_of_their_mean_size": 5.9}, "rev-vdW-DF2 against r²SCAN+rVV10": {"on_each_member's_sign": {"agree": 2, "disagree": 0}, "on_each_pair's_order": {"agree": 1, "disagree": 0}, "mean_difference": 0.415, "mean_absolute_difference_as_percent_of_the_mean_size": 13.0, "mean_absolute_difference_in_changes_between_members_as_percent_of_their_mean_size": 16.7}}}, {"quantity": "the change of the work function, in eV", "methods_and_checks": ["r²SCAN+rVV10, on the lowest structures that a search on learned potentials and DFT's relaxations found. A mean or a change counts from the starting surface. The cell keeps the untreated lattice, so a modified layer can be strained. Energies have no zero-point, thermal or spin–orbit terms, and none is a barrier. Against measurements, r²SCAN+rVV10 overbound atoms on metals by a mean 12% of their bonds (28% for halogens), where RPBE erred by 5%, and its shifts of levels were off by 38%. Both missed our marks."], "members": [{"member": "F", "note": "Its own record lists a doubt.", "r²SCAN+rVV10": 0.14, "RPBE": 0.11, "rev-vdW-DF2": 0.12}, {"member": "Cl", "r²SCAN+rVV10": -0.02, "RPBE": -0.02, "rev-vdW-DF2": -0.04}], "agreement": {"margin": 0.03, "RPBE against r²SCAN+rVV10": {"on_each_member's_sign": {"agree": 1, "disagree": 0, "too_close_to_tell": 1}, "on_each_pair's_order": {"agree": 1, "disagree": 0}, "mean_difference": -0.015, "mean_absolute_difference_as_percent_of_the_mean_size": 18.8, "mean_absolute_difference_in_changes_between_members_as_percent_of_their_mean_size": 18.8}, "rev-vdW-DF2 against r²SCAN+rVV10": {"on_each_member's_sign": {"agree": 1, "disagree": 0, "too_close_to_tell": 1}, "on_each_pair's_order": {"agree": 1, "disagree": 0}, "mean_difference": -0.02, "mean_absolute_difference_as_percent_of_the_mean_size": 25.0, "mean_absolute_difference_in_changes_between_members_as_percent_of_their_mean_size": 0.0}}}, {"quantity": "the energy to take off Co(g), in eV", "methods_and_checks": ["r²SCAN+rVV10. Each value is one local removal from the lowest structure that a search found, with ligands from within 5 Å. What stays behind was only relaxed, so a value is an upper bound, and can jump by several eV between members with the atom that was within reach and how well its hole heals. All the methods share those structures, so their agreement doesn't make such a jump a trend in etching. None has been checked against a measurement. The cell keeps the untreated lattice, so a modified layer can be strained. Energies have no zero-point, thermal or spin–orbit terms, and none is a barrier."], "members": [{"member": "F", "note": "Bonds cut: 9 Co–Co and 1 Co–F. Its own record lists a doubt.", "r²SCAN+rVV10": 6.01, "RPBE": 5.17, "rev-vdW-DF2": 6.14}, {"member": "Cl", "note": "Bonds cut: 9 Co–Co and 1 Co–Cl.", "r²SCAN+rVV10": 6.07, "RPBE": 5.35, "rev-vdW-DF2": 6.31}], "agreement": {"margin": 0.03, "all methods": {"on_each_member's_sign": {"agree": 2, "disagree": 0}, "on_each_pair's_order": {"agree": 1, "disagree": 0}}, "RPBE against r²SCAN+rVV10": {"on_each_member's_sign": {"agree": 2, "disagree": 0}, "on_each_pair's_order": {"agree": 1, "disagree": 0}, "mean_difference": -0.78, "mean_absolute_difference_as_percent_of_the_mean_size": 12.9, "mean_absolute_difference_in_changes_between_members_as_percent_of_their_mean_size": 200.0}, "rev-vdW-DF2 against r²SCAN+rVV10": {"on_each_member's_sign": {"agree": 2, "disagree": 0}, "on_each_pair's_order": {"agree": 1, "disagree": 0}, "mean_difference": 0.185, "mean_absolute_difference_as_percent_of_the_mean_size": 3.1, "mean_absolute_difference_in_changes_between_members_as_percent_of_their_mean_size": 183.3}}}]}